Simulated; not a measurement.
{"formula": "FeAl2Cl8", "space_group": "C2/m", "property": "band gap", "method": {"name": "HSE06, without phonons or spin–orbit coupling", "program": "dft", "known_error": "In our tests on 44 magnetic insulators of 3d metals, HSE06 missed the measured gap, mostly an edge of absorption, by 0.7 eV on average, and was usually too wide."}, "notes": ["Whether the gap is direct is judged in the zone of the magnetic cell, which is twice as large as the crystal's primitive cell and folds its bands.", "Excitations within a partly filled d shell can absorb light far below this gap.", "The remaining notes are on the crystal's structure and ground state.", "r²SCAN+U+rVV10 can choose the wrong magnetic order, or give one to a crystal that really has none."], "caution": "The crystal's structure or ground state is in some doubt; see the notes after the results.", "structure": {"cell": {"a": 12.54, "b": 7.534, "c": 5.905, "beta": 93.97}, "sites": [["Fe", "2a", 0, 0, 0], ["Al", "4i", 0.1766, 0, 0.63], ["Cl", "4i", 0.167, 0, 0.2609], ["Cl", "4i", 0.3392, 0, 0.7374], ["Cl", "8j", 0.0874, 0.2209, 0.7595]], "relaxed_in": "r²SCAN+U+rVV10 (U = 2.5 eV on Fe)", "starting_structure": "a calculated one from the Alexandria database"}, "values": {"band_gap_eV": 4.06, "gap_type": "indirect, but nearly direct", "least_direct_gap_eV": 4.07, "sizes_of_the_largest_moments_within_atomic_spheres_μB": {"Fe": 3.63}}, "ground_state": {"method": "r²SCAN+U+rVV10", "program": "dft", "energy_above_hull_meV_per_atom": 27, "band_gap_eV": 3.42, "magnetic_order": "antiferromagnetic", "kind_of_order_is_decided_in_this_method": false}, "notes_on_the_results": {"notes": ["The remaining notes are on the crystal's structure and ground state.", "The crystal's relaxation moved far from the starting structure.", "The magnetic order is undecided, since the lowest states are too close to rank with confidence.", "The gap depends on the order: in r²SCAN+U+rVV10 and on the same k-points, another state, with a net moment of 4.0 μB per formula unit, has a gap that is 0.09 eV narrower."]}, "run_times": {"this_property": ["HSE06 single point with band energies (22 atoms, 16 k-points, bands at 3 k-points, spin-polarised): 28 s on 16 vCPUs (AMD EPYC)."]}}